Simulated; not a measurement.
{"formula": "La2Au15Sn2", "space_group": "R-3m", "property": "plasma frequency and Fermi velocity", "method": {"name": "r²SCAN", "program": "The DFT code and BoltzTraP2 26.3.1", "known_error": "In our tests on 28 metals, its plasma frequencies missed the measured ones by 13% in the median and were mostly too high, most of all in the magnets Fe and FeSn, at 1.7 and 2.6 times the measured."}, "notes": ["BoltzTraP2 interpolated the bands from 3488 irreducible k-points. The sums over the Fermi surface are at 300 K, without spin–orbit coupling. The plasma frequency is Drude's, unscreened. All electrons are taken to have one mean free path λ, which isn't calculated. Correlations that make electrons heavier are left out."], "values": {"plasma_frequency_eV": 3.75, "rms_fermi_velocity_1e5_m_per_s": 5.2, "resistivity_times_mean_free_path_1e-16_ohm_m2": 19.6, "lowest_plasma_frequency_eV": 3.16, "highest_plasma_frequency_eV": 4.7, "resistivity_times_mean_free_path_along_best_axis_1e-16_ohm_m2": 13.4, "resistivity_times_mean_free_path_along_worst_axis_1e-16_ohm_m2": 25.5}, "structure": {"cell": {"a": 9.741, "c": 14.162}, "sites": [["La", "6c", 0, 0, 0.3469], ["Au", "9d", 0.5, 0, 0.5], ["Au", "18f", 0.3186, 0, 0], ["Au", "18h", 0.1608, 0.8392, 0.4888], ["Sn", "6c", 0, 0, 0.1007]], "relaxed_in": "r²SCAN", "starting_structure": "a calculated one from the Alexandria database"}, "ground_state": {"method": "r²SCAN", "program": "dft", "energy_above_hull_meV_per_atom": 53, "magnetic_order": "none"}, "notes_on_the_results": {"notes": ["The plasma frequency is 3.16 eV in the ab plane and 4.70 along c, with a root mean square of 3.75. On their own k-mesh, these sums have 0.41 states per eV and atom at the Fermi level.", "The resistivity times λ is 25.5 × 10⁻¹⁶ Ω m² in the ab plane and 13.4 along c, with a harmonic mean of 19.6."]}, "run_times": {"this_property": ["r²SCAN single point with band energies, 17 runs (19 atoms, 112 k-points): from 19 s (bands at 31 k-points) to 3.6 min (bands at 624 k-points) on 16 vCPUs, summing to 29 min.", "BoltzTraP2, band interpolation and Boltzmann transport, 5 runs (19 atoms, 9 bands): from 4 s (31 irreducible k-points) to 15 s (1,248 irreducible k-points) on 4 vCPUs (AMD EPYC), summing to 32 s.", "BoltzTraP2, band interpolation and Boltzmann transport (19 atoms, 9 bands, 3,488 irreducible k-points): 64 s on 32 vCPUs (AMD EPYC).", "Together these used 8.2 vCPU-hours."]}}